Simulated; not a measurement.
{"formula": "Ca2BiTaO6", "space_group": "Cmc2_1", "property": "refractive index and optical absorption", "method": {"name": "r²SCAN by independent particles, moved to HSE06's gap, without excitons, local fields, phonons or spin–orbit coupling", "program": "dft", "known_error": "In our tests on 54 crystals with direct gaps over 1.2 eV, it missed the refractive index measured below the gap by 3% on average, while Abbe numbers were about a quarter too high, and absorption near the edge was often only half the measured."}, "notes": ["If p, d or f levels of Bi form a band edge, spin–orbit coupling mixes them, which can brighten a weak or forbidden transition, though not one that parity forbids, and can shrink the spread between polarisations.", "The onsets share the error of HSE06's gap. In our tests on 35 oxides of early transition metals to which it gave over 4 eV, HSE06's gap was always wider than the measured one, mostly an edge of absorption, by 1.0 eV on average.", "Coordinates of k are in the reciprocal axes of the conventional cell.", "The remaining notes are on the crystal's structure and ground state.", "With spin–orbit coupling a gap in r²SCAN is usually too narrow, so it needn't be nearer the real one than the gap without."], "caution": "Some of these results are doubtful; see the notes after them.", "values": {"refractive_index_at_long_wavelengths": 1.96, "electronic_permittivity": 3.86, "refractive_index_at_589_nm": 2.01, "refractive_index_at_589_nm_by_polarisation": {"along a": 2.01, "along b": 1.96, "along c": 2.06}, "birefringence_at_long_wavelengths": 0.086, "birefringence_at_589_nm": 0.095, "abbe_number": 31, "onset_of_direct_absorption_at_1_per_μm_eV": 4.92, "onset_above_band_gap_eV": 0.58, "onset_of_direct_absorption_at_10_per_μm_eV": 5.46, "direct_absorption_at_589_nm_per_μm": 0, "efficiency_of_an_ideal_solar_cell_0.5_μm_thick_by_direct_absorption_percent": 0.0}, "structure": {"cell": {"a": 9.001, "b": 12.147, "c": 5.649}, "sites": [["Ca", "8b", 0.197, 0.1042, 0], ["Bi", "4a", 0, 0.4129, 0.0173], ["Ta", "4a", 0, 0.1863, 0.4616], ["O", "4a", 0, 0.0502, 0.3127], ["O", "4a", 0, 0.1843, 0.7918], ["O", "8b", 0.1518, 0.4943, 0.7554], ["O", "8b", 0.1644, 0.2534, 0.3316]], "relaxed_in": "r²SCAN", "starting_structure": "a calculated one from the Open Quantum Materials Database"}, "ground_state": {"method": "r²SCAN", "program": "dft", "energy_above_hull_meV_per_atom": 69, "magnetic_order": "none"}, "notes_on_the_results": {"notes": ["Every transition is moved up by 0.69 eV, which makes the least direct gap 4.37 eV, as in HSE06. The band gap in HSE06 is 4.34 eV, and without phonons nothing is absorbed between the two.", "The transition across r²SCAN's least direct gap, at the zone-boundary point k = (0.5, 0.5, 0), is forbidden or nearly so: its Kane energy 2|p|²/m is under 0.01 eV. The first transition at that point whose mean Kane energy is 1 eV or more lies 0.58 eV higher.", "Direct absorption that is under 1 per μm, but can still matter in a thick piece, begins at the least direct gap of 4.37 eV.", "Some polarisation reaches 1 per μm at 4.41 eV, but from 4.48 to 4.90 eV none does, and only at 5.33 eV do they all. By axis, it is first reached at 5.21 eV along a, 4.41 eV along b and 4.90 eV along c. In between, the strongest absorption falls back to 0.37 per μm, at 4.86 eV.", "Up to 11 eV, the mean ε₂, smoothed, has peaks of 3.4 at 5.8 eV and 6.1 at 7.9 eV.", "Spin–orbit coupling, which is left out, narrows the least direct gap by 0.42 eV, and may move the onsets by as much.", "A weaker band lies below the main absorption, and the onset at 1 per μm may be either's.", "The remaining notes are on the crystal's structure and ground state.", "Without spin–orbit coupling, a wide gap in r²SCAN of an oxide of Bi is typically within about 10% of the measured edge of absorption."]}, "run_times": {"this_property": ["HSE06 single point (20 atoms, 16 k-points): 21 s on 16 vCPUs (AMD EPYC).", "r²SCAN single point with independent-particle optics, 2 runs (20 atoms, 54 k-points): 49 s (1 k-point for the optics, 67 empty bands) and 13 min (95 empty bands) on 4 vCPUs (AMD EPYC).", "Together these used 59 vCPU-minutes."]}}